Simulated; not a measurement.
{"formula": "LaSe", "space_group": "Fm-3m", "property": "relaxed structure and ground state", "method": {"name": "r²SCAN+rVV10", "program": "dft", "in_general": "The crystal is relaxed with density functional theory in a plane-wave PAW code, using r²SCAN+rVV10, with spin. That is r²SCAN, a meta-GGA functional, with the nonlocal rVV10 term for dispersion forces. DFT starts from a learned potential's guess (PET-MAD or PET-OMat) where that lies near the starting structure, and from the starting structure too where the guess goes far. A few collinear magnetic orders are tried wherever a moment survives, and the relaxation keeps the starting symmetry unless such an order lowers it. All this is at 0 K, for perfectly ordered crystals, without zero-point energy, spin–orbit coupling or a Hubbard U."}, "values": {"volume_Å3_per_atom": 28.1, "density_g_per_cm3": 6.44, "formation_energy_eV_per_atom": -2.274, "cohesive_energy_eV_per_atom": 5.74, "band_gap_eV": 0.0, "magnetic_order": "none"}, "structure": {"cell": {"a": 6.08}, "sites": [["La", "4a", 0, 0, 0], ["Se", "4b", 0.5, 0.5, 0.5]], "relaxed_in": "r²SCAN+rVV10", "starting_structure": "a measured one from the Crystallography Open Database", "before_relaxation": {"space_group": "Fm-3m", "cell": {"a": 6.044}, "sites": [["La", "4a", 0, 0, 0], ["Se", "4b", 0.5, 0.5, 0.5]]}}, "measured": ["Measured at an unlisted temperature: a = 6.044 Å (Inorganic Materials (USSR) 5, 217, 1969; COD 1539378). The relaxed volume is 1.8% larger."], "notes_on_the_results": {"notes": ["Relaxed LaSe: space group Fm-3m, 2 atoms in the primitive cell, 28.10 Å³ per atom, 6.44 g/cm³", "Neighbours: La has 6 Se at 3.04 Å [LaSe₆ octahedron]. Se has 6 La at 3.04 Å.", "Formation energy: −2.274 eV per atom, from double hcp La (space group P6_3/mmc) and trigonal Se (space group P3_121).", "Magnetism: no moments. No lower state came from starting with parallel spins.", "Band gap (r²SCAN+rVV10): none, so it is a metal. The density of states at the Fermi level, averaged over about 0.1 eV, is 0.62 per eV per atom."]}, "run_times": {"this_calculation": ["r²SCAN+rVV10 single point, 4 runs (2 atoms): from 5 s (6×6×6 k-mesh, spin-polarised) to 9 s (1,024 k-points, spin-polarised, light settings) on 4 vCPUs, summing to 24 s.", "r²SCAN+rVV10 relaxation, 2 runs (2 atoms, 4 steps): 10 s (12×12×12 k-mesh) and 32 s (16×16×16 k-mesh) on 4 vCPUs (AMD EPYC).", "r²SCAN+rVV10 single point with band energies (2 atoms, 9×9×9 k-mesh, bands at 132 k-points): 5 s on 4 vCPUs (Intel Xeon).", "Together these used 4.7 vCPU-minutes."]}}